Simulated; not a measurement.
{"formula": "NaTlGeCl4", "space_group": "P2_1/m", "property": "electric field gradients and quadrupole couplings", "method": {"name": "r²SCAN+rVV10", "program": "dft", "known_error": "In our tests on 74 crystals, 83 quadrupole couplings of various elements lay typically 10% from the measured ones, and within 25% four times in five, though small ones can be far off."}, "notes": ["The gradients are for atoms at rest. Vzz is the tensor's principal value of largest size. A coupling is the size of eQVzz/h, for the isotope's tabulated quadrupole moment Q (Stone, IAEA, INDC(NDS)-0833, 2021). A site's number counts its element's sites in the structure's order.", "Spin–orbit coupling is left out, which can move the gradients at and beside Tl. In our tests it moved some heavy elements' by next to nothing, and Bi's in Bi₂Se₃ by over half.", "We haven't compared a gradient at Tl with measurement, so the known error doesn't cover it.", "The remaining notes are on the crystal's structure and ground state.", "Without spin–orbit coupling, the gap in r²SCAN+rVV10 of a halide of Tl or Pb is typically about 10% too narrow.", "With spin–orbit coupling a gap in r²SCAN+rVV10 is usually too narrow, so it needn't be nearer the real one than the gap without."], "caution": "The crystal's structure or ground state is in some doubt; see the notes after the results.", "values": {"sites": {"Na": {"Vzz_1e21_V_per_m2": -0.84, "asymmetry": 0.3, "isotope": "23Na", "quadrupole_coupling_size_MHz": 2.1, "highest_NQR_line_MHz": 1.07}, "Tl": {"Vzz_1e21_V_per_m2": -22.0, "asymmetry": 0.3}, "Ge": {"Vzz_1e21_V_per_m2": -9.77, "asymmetry": 0.21, "isotope": "73Ge", "quadrupole_coupling_size_MHz": 46.3, "highest_NQR_line_MHz": 7.69}, "Cl1": {"Vzz_1e21_V_per_m2": 3.73, "asymmetry": 0.17, "Vzz_axis": "towards a neighbouring Tl", "isotope": "35Cl", "quadrupole_coupling_size_MHz": 7.37, "highest_NQR_line_MHz": 3.7}, "Cl2": {"Vzz_1e21_V_per_m2": 14.6, "asymmetry": 0.17, "Vzz_axis": "towards a neighbouring Ge", "isotope": "35Cl", "quadrupole_coupling_size_MHz": 28.8, "highest_NQR_line_MHz": 14.5}, "Cl3": {"Vzz_1e21_V_per_m2": 11.0, "asymmetry": 0.24, "Vzz_axis": "towards a neighbouring Ge", "isotope": "35Cl", "quadrupole_coupling_size_MHz": 21.7, "highest_NQR_line_MHz": 11.0}}}, "structure": {"cell": {"a": 8.577, "b": 6.571, "c": 8.977, "beta": 128.65}, "sites": [["Na", "2e", 0.1115, 0.25, 0.4497], ["Tl", "2e", 0.7456, 0.25, 0.8825], ["Ge", "2e", 0.5594, 0.25, 0.2098], ["Cl", "2e", 0.1567, 0.25, 0.177], ["Cl", "2e", 0.7416, 0.25, 0.5386], ["Cl", "4f", 0.232, 0.4971, 0.7712]], "relaxed_in": "r²SCAN+rVV10", "starting_structure": "a calculated one from the Alexandria database"}, "ground_state": {"method": "r²SCAN+rVV10", "program": "dft", "energy_above_hull_meV_per_atom": 102, "magnetic_order": "none"}, "notes_on_the_results": {"notes": ["By Löwdin's projections, Cl1's p orbital along the axis of Vzz holds 1.78 electrons, and the two across it 1.88 each on average; Cl2's p orbital along the axis of Vzz holds 1.59 electrons, and the two across it 1.91 each on average; Cl3's p orbital along the axis of Vzz holds 1.65 electrons, and the two across it 1.90 each on average. These counts move charge from anions to cations, so they compare only between sites with like neighbours, and to about 0.03 electron. In our tests such counts followed large changes of a gradient, but not always those of about 10%.", "The remaining notes are on the crystal's structure and ground state.", "The crystal's relaxation moved far from the starting structure.", "Started from a learned potential's guess instead, DFT relaxes the crystal into another form, with space group P2_1/m and 26.36 Å³ per atom, which is 33 meV per atom lower, and which the energy above the hull doesn't count."]}, "run_times": {"this_property": ["r²SCAN+rVV10 single point with electric field gradients (14 atoms, 120 k-points): 15 s on 16 vCPUs (Intel Xeon).", "r²SCAN+rVV10 single point (14 atoms, 120 k-points): 17 s on 16 vCPUs (Intel Xeon).", "Together these used 8.5 vCPU-minutes."]}}